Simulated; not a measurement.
{"material": "amorphous SiO₂/largely crystalline HfO₂ with an oxide layer of 50% Li and 50% Ta", "family": "dipole layers between amorphous silica and largely crystalline hafnia", "design": {"dopant": "Li", "codopant": "Ta", "share": 50}, "added_cations_1e14_per_cm2": {"Li": 3.63, "Ta": 3.63}, "method": "Learned potentials made this structure. NEP89 quenched the two films, and PET-MAD relaxed them, and then, with every mass set to 25 u, melted the middle of the stack at 5000 K, held it at 3200 K for 4.5 ps, cooled it to 1400 K in 9 ps and then to 100 K, and relaxed it. r²SCAN at 500 eV (PAW, Γ point, dipole correction) then relaxed it for up to 12 steps, towards 0.12 eV/Å. Atoms tagged 0 stayed where the potentials put them, and those tagged 2 moved as one body. The undoped stacks' and crystalline oxides' values were calculated beforehand in the DFT code, with the same PAW files. A threshold shift is the vacuum step of a blank, which is the same stack with a layer of HfO₂, less this stack's.", "check_against_measurements": "This method missed its check: for six elements, differences between mean shifts were 0.32 V off, where 0.25 was allowed and predicting no change gives 0.44. That supports a large change's direction, and not its size. The other quantities are unchecked. No measured shift was compared for Li.", "limits": "There is no silicon channel, gate metal or fixed charge, and the layer was put at the interface by hand. The potentials have no explicit long-range electrostatics. PET-MAD's energies favour large dipoles more than r²SCAN's do, so it probably exaggerates differences between layers. The slab's free faces can set its gap. The melt's height is fixed by an assumed volume for each oxide, which the added thickness mostly repeats.", "note": "This is one small glass. Its step scatters from glass to glass by 0.6 to 1.2 V, depending on the layer, so only the mean of many is a prediction. A state's shares are as the DFT code divides it among the atoms, and another division would give other shares.", "zero_of_the_shifts": "The blank only adds HfO₂ to HfO₂, which should shift nothing, yet its vacuum step lies 0.26 ± 0.05 V from that of the stack with no layer, for an unknown cause. So the zero of these shifts is unsure by about that much, and those from the blank were mostly more negative than the measured ones.", "threshold_shift_of_all_cells_V": {"mean": -0.584, "standard_error": 0.069, "cells": 128, "mean_from_the_stack_with_no_layer": -0.319}, "r2SCAN": {"vacuum_step_hafnia_less_silica_eV": -1.528, "slab_gap_eV": 3.131, "highest_filled_state_shares": {"O": 0.93, "Si": 0.04, "Hf": 0.0, "Ta": 0.0, "Li": 0.03}, "lowest_empty_state_shares": {"O": 0.34, "Si": 0.01, "Hf": 0.08, "Ta": 0.58, "Li": 0.0}, "threshold_shift_V": -0.858, "largest_force_left_eV_per_angstrom": 0.333, "dopants": {"Li": {"effective_coordination_number": 2.52, "oxygen_bond_angstrom": 1.889, "share_of_its_oxygens_on_Si": 0.6, "share_of_its_oxygens_on_Hf": 0.4}, "Ta": {"effective_coordination_number": 4.5, "oxygen_bond_angstrom": 1.906, "share_of_its_oxygens_on_Si": 0.19, "share_of_its_oxygens_on_Hf": 0.69}}, "Si_O_Si_bridges": 43, "oxygens_on_one_Si": 10, "O_O_bonds": 0}, "structure_from_the_learned_potentials": {"cell_angstrom": [10.5, 10.5, 29.0], "elements": "O Si Si Si O O O Si O O O Si Si O Si O Si Si Si O Si O O Si O O O Si Si O O O O O Si O O Si O O Si O O O O Si O O Si O O O O Si O Si O O O Si Si O O Si O O O O O O O O Hf O O Hf O O O O Hf O O Hf Hf O Hf O O O Hf O Hf O O O O O Hf O Hf O O O Hf O O Hf O O Hf Hf O O Hf O O O O Hf Hf O O O O Hf O Hf O O Hf O O O Hf O O O Hf O Hf O O Hf Ta Ta Ta Li O O O Li O O Li O O O O O O O Li Ta", "tags": "11100011111001000110111001011001110001011000001100101011000001110010000121212211121221122211111221212111221211112122221122111122221211222222112111111111111111111111", "positions_angstrom": [[3.951, 2.22, 11.962], [4.411, 3.704, 11.625], [6.371, 7.478, 9.447], [1.159, 3.825, 6.216], [6.919, 7.622, 6.232], [6.469, 1.469, 6.453], [10.351, 4.368, 10.267], [9.933, 5.161, 11.703], [0.469, 2.056, 12.375], [8.217, 9.478, 10.909], [0.773, 5.052, 12.648], [8.874, 3.632, 6.541], [10.361, 4.846, 8.717], [6.038, 1.839, 16.163], [3.841, 4.795, 6.02], [1.033, 4.197, 7.803], [7.846, 0.888, 7.13], [8.21, 0.502, 10.302], [3.897, 9.059, 10.247], [4.77, 3.497, 5.621], [8.31, 7.882, 11.575], [9.762, 0.956, 10.084], [2.433, 6.395, 14.23], [8.081, 8.376, 7.115], [1.217, 0.791, 8.452], [9.545, 6.712, 11.459], [1.856, 8.238, 7.633], [1.657, 3.664, 16.02], [0.5, 10.478, 9.649], [8.982, 2.022, 6.835], [10.392, 9.069, 9.085], [6.02, 3.82, 11.777], [2.923, 7.85, 10.439], [4.808, 6.984, 17.934], [2.26, 1.358, 7.35], [3.602, 4.779, 7.619], [3.718, 9.927, 8.843], [7.422, 3.11, 12.267], [2.317, 4.683, 5.427], [7.661, 1.725, 11.339], [3.841, 0.722, 12.554], [7.567, 8.204, 8.675], [1.594, 2.268, 6.201], [10.159, 4.002, 5.59], [4.715, 6.122, 5.698], [6.066, 3.047, 6.504], [3.45, 4.803, 12.372], [5.426, 8.562, 10.079], [0.318, 7.854, 8.109], [0.245, 6.421, 8.882], [1.296, 10.34, 11.042], [8.157, 9.908, 6.574], [2.432, 0.527, 13.303], [4.162, 3.597, 8.561], [8.683, 4.159, 12.107], [2.216, 4.982, 13.449], [7.372, 3.883, 5.979], [3.384, 2.216, 8.162], [7.768, 0.681, 8.716], [3.17, 9.232, 7.467], [5.41, 7.195, 6.708], [4.025, 4.098, 10.079], [7.162, 6.953, 10.792], [0.968, 0.586, 12.507], [5.585, 6.609, 8.223], [2.811, 0.039, 6.573], [4.091, 10.164, 11.421], [9.612, 7.793, 6.988], [8.996, 4.578, 7.864], [4.389, 8.449, 6.776], [5.712, 3.369, 8.076], [1.836, 8.62, 19.953], [4.201, 10.434, 23.144], [10.342, 7.525, 15.294], [5.673, 10.435, 21.759], [2.956, 0.015, 19.43], [2.908, 8.691, 23.516], [8.193, 6.933, 21.565], [7.463, 6.478, 17.734], [9.475, 8.704, 19.407], [0.189, 1.232, 17.503], [8.196, 3.434, 21.566], [9.787, 10.452, 16.331], [4.201, 3.434, 23.147], [6.785, 5.187, 22.051], [4.31, 1.666, 19.818], [0.618, 5.097, 18.276], [5.668, 6.935, 21.757], [0.102, 1.684, 23.567], [0.101, 8.686, 23.569], [5.726, 1.648, 18.371], [7.03, 5.13, 19.873], [8.596, 3.321, 19.4], [7.07, 1.765, 19.913], [4.274, 5.259, 19.698], [2.948, 10.435, 21.558], [5.349, 8.683, 23.572], [6.946, 8.513, 19.787], [9.453, 3.434, 23.147], [5.737, 4.782, 16.007], [1.534, 5.189, 22.045], [1.82, 1.821, 19.873], [7.196, 2.94, 13.885], [2.281, 3.807, 17.571], [1.538, 1.686, 22.044], [0.417, 6.938, 21.754], [1.543, 10.433, 18.007], [6.788, 1.684, 22.052], [0.737, 5.04, 16.107], [10.142, 3.349, 18.019], [5.591, 8.876, 18.079], [8.503, 6.9, 19.483], [5.673, 3.435, 21.76], [4.813, 3.418, 18.114], [1.537, 8.687, 22.042], [0.422, 10.436, 21.753], [0.1, 5.186, 23.57], [5.346, 5.186, 23.573], [9.57, 5.142, 19.703], [3.217, 3.402, 19.47], [9.451, 6.935, 23.147], [8.199, 10.428, 21.566], [4.441, 0.109, 17.897], [8.413, 4.922, 15.473], [4.258, 8.803, 19.59], [8.286, 10.254, 19.506], [2.946, 3.437, 21.563], [9.456, 10.432, 23.146], [8.159, 5.187, 23.52], [8.162, 1.687, 23.521], [9.225, 9.345, 14.637], [2.906, 5.191, 23.516], [4.94, 0.546, 13.727], [5.502, 9.147, 15.998], [6.786, 8.685, 22.05], [2.941, 6.944, 21.561], [0.42, 3.437, 21.754], [2.909, 1.688, 23.515], [4.198, 6.937, 23.145], [5.35, 1.684, 23.573], [3.217, 7.046, 19.432], [7.02, 10.439, 17.958], [8.159, 8.684, 23.523], [5.745, 5.218, 18.277], [7.025, 3.604, 15.722], [1.681, 7.202, 15.78], [6.015, 0.19, 15.184], [10.129, 2.57, 10.96], [7.402, 3.405, 17.692], [2.447, 3.849, 14.595], [1.113, 2.15, 15.954], [1.78, 0.13, 15.103], [0.118, 10.1, 13.48], [2.255, 8.855, 15.645], [0.643, 8.759, 18.556], [9.94, 6.761, 17.806], [7.928, 8.097, 15.766], [7.667, 0.106, 14.465], [2.059, 6.809, 17.668], [1.801, 5.169, 19.887], [8.33, 8.211, 13.129], [9.459, 1.331, 19.177], [3.005, 6.114, 10.477], [8.788, 6.608, 16.269]]}, "structure_after_r2SCAN": {"cell_angstrom": [10.5, 10.5, 29.0], "elements": "O Si Si Si O O O Si O O O Si Si O Si O Si Si Si O Si O O Si O O O Si Si O O O O O Si O O Si O O Si O O O O Si O O Si O O O O Si O Si O O O Si Si O O Si O O O O O O O O Hf O O Hf O O O O Hf O O Hf Hf O Hf O O O Hf O Hf O O O O O Hf O Hf O O O Hf O O Hf O O Hf Hf O O Hf O O O O Hf Hf O O O O Hf O Hf O O Hf O O O Hf O O O Hf O Hf O O Hf Ta Ta Ta Li O O O Li O O Li O O O O O O O Li Ta", "tags": "11100011111001000110111001011001110001011000001100101011000001110010000121212211121221122211111221212111221211112122221122111122221211222222112111111111111111111111", "positions_angstrom": [[4.043, 2.148, 12.154], [4.357, 3.603, 11.613], [6.345, 7.49, 9.423], [1.159, 3.825, 6.216], [6.919, 7.622, 6.232], [6.469, 1.469, 6.453], [10.276, 4.323, 10.229], [9.816, 5.111, 11.633], [0.636, 2.11, 12.275], [8.188, 9.424, 10.917], [0.651, 4.971, 12.546], [8.874, 3.632, 6.541], [10.361, 4.846, 8.717], [5.76, 1.6, 15.896], [3.841, 4.795, 6.02], [1.033, 4.197, 7.803], [7.846, 0.888, 7.13], [8.196, 0.442, 10.281], [3.904, 9.072, 10.25], [4.77, 3.497, 5.621], [8.209, 7.823, 11.553], [9.753, 0.895, 10.123], [2.243, 6.168, 14.153], [8.081, 8.376, 7.115], [1.217, 0.791, 8.452], [9.456, 6.671, 11.423], [1.856, 8.238, 7.633], [1.14, 3.401, 15.672], [0.513, 10.468, 9.651], [8.982, 2.022, 6.835], [10.392, 9.069, 9.085], [5.961, 3.83, 11.605], [2.962, 7.838, 10.444], [3.956, 6.651, 17.434], [2.26, 1.358, 7.35], [3.602, 4.779, 7.619], [3.718, 9.927, 8.843], [7.313, 3.054, 12.116], [2.317, 4.683, 5.427], [7.599, 1.681, 11.235], [3.87, 0.61, 12.668], [7.567, 8.204, 8.675], [1.594, 2.268, 6.201], [10.159, 4.002, 5.59], [4.715, 6.122, 5.698], [6.066, 3.047, 6.504], [3.363, 4.691, 12.343], [5.444, 8.615, 10.048], [0.318, 7.854, 8.109], [0.245, 6.421, 8.882], [1.328, 10.318, 11.028], [8.157, 9.908, 6.574], [2.408, 0.438, 13.345], [4.162, 3.597, 8.561], [8.592, 4.087, 12.032], [2.065, 4.776, 13.341], [7.372, 3.883, 5.979], [3.384, 2.216, 8.162], [7.768, 0.681, 8.716], [3.17, 9.232, 7.467], [5.41, 7.195, 6.708], [3.916, 3.984, 10.087], [7.079, 6.896, 10.76], [1.001, 0.606, 12.471], [5.585, 6.609, 8.223], [2.811, 0.039, 6.573], [4.072, 10.178, 11.415], [9.612, 7.793, 6.988], [8.996, 4.578, 7.864], [4.389, 8.449, 6.776], [5.712, 3.369, 8.076], [1.168, 8.374, 19.5], [3.498, 10.173, 22.682], [9.766, 7.35, 15.028], [4.97, 10.174, 21.297], [2.436, -0.345, 19.003], [2.206, 8.43, 23.054], [7.49, 6.672, 21.103], [6.565, 6.628, 17.269], [8.841, 8.418, 18.934], [-0.164, 1.11, 17.423], [7.494, 3.173, 21.104], [9.323, 10.248, 16.384], [3.498, 3.173, 22.685], [6.082, 4.926, 21.589], [3.62, 1.386, 19.391], [-0.091, 4.876, 17.836], [4.965, 6.674, 21.295], [-0.601, 1.423, 23.105], [-0.601, 8.424, 23.108], [5.059, 1.33, 17.935], [6.329, 5.001, 19.411], [7.972, 3.09, 19.002], [6.408, 1.501, 19.417], [3.616, 4.972, 19.265], [2.245, 10.174, 21.096], [4.646, 8.422, 23.11], [6.309, 8.346, 19.376], [8.75, 3.173, 22.685], [5.024, 4.454, 15.585], [0.832, 4.928, 21.583], [1.086, 1.548, 19.314], [7.002, 2.772, 13.675], [1.659, 3.607, 17.244], [0.835, 1.425, 21.582], [-0.286, 6.676, 21.292], [1.183, 10.168, 17.5], [6.085, 1.423, 21.59], [0.193, 4.753, 15.667], [9.517, 3.102, 17.634], [4.998, 8.414, 17.621], [7.771, 6.655, 19.027], [4.97, 3.174, 21.298], [4.205, 3.119, 17.7], [0.834, 8.426, 21.58], [-0.281, 10.175, 21.291], [-0.603, 4.925, 23.108], [4.644, 4.925, 23.111], [8.894, 4.919, 19.297], [2.593, 3.149, 19.043], [8.748, 6.674, 22.685], [7.496, 10.167, 21.104], [3.916, -0.254, 17.508], [7.572, 5.08, 15.024], [3.639, 8.433, 19.17], [7.712, 9.999, 18.998], [2.243, 3.176, 21.101], [8.753, 10.171, 22.684], [7.456, 4.926, 23.058], [7.459, 1.426, 23.06], [9.096, 9.43, 14.494], [2.203, 4.93, 23.054], [4.928, 0.26, 13.808], [4.983, 8.755, 15.64], [6.084, 8.424, 21.588], [2.238, 6.683, 21.099], [-0.282, 3.176, 21.292], [2.206, 1.426, 23.053], [3.495, 6.675, 22.683], [4.647, 1.423, 23.111], [2.502, 6.754, 19.01], [6.453, 10.157, 17.388], [7.456, 8.423, 23.061], [5.049, 4.968, 17.798], [6.479, 3.448, 15.401], [1.111, 6.961, 15.443], [6.075, -0.268, 15.209], [10.065, 2.535, 10.976], [6.869, 3.515, 17.321], [2.159, 3.574, 14.419], [0.613, 1.884, 15.684], [1.748, 0.01, 15.189], [-0.023, 10.198, 13.358], [1.648, 8.62, 15.336], [0.03, 8.598, 18.028], [9.059, 6.39, 17.314], [7.425, 8.472, 15.57], [7.581, 0.118, 14.178], [1.226, 6.62, 17.336], [1.109, 4.925, 19.45], [8.14, 8.079, 13.12], [8.849, 1.133, 18.923], [2.995, 6.113, 10.679], [7.996, 6.727, 15.785]]}, "run_times": ["melt and quench of 2 cells with the learned potential PET-MAD, 64 runs (164 atoms): 1,994 to 6,087 s each on 4 vCPUs (AMD EPYC, Intel Xeon).", "r²SCAN relaxation, 128 runs (164 atoms): 133 to 857 s each on 16 vCPUs (AMD EPYC, Intel Xeon).", "HSE06 single point, 4 runs (164 atoms): 592 to 781 s each on 16 vCPUs (AMD EPYC, Intel Xeon)."]}